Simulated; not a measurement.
{"formula": "K2CdZr3S8", "space_group": "R3m", "property": "orbital make-up of the electronic states", "method": {"name": "r²SCAN+rVV10, with Löwdin's projections of the states", "program": "our DFT code", "known_error": "In our tests on 61 crystals, our DFT code and VASP agreed within 0.05 eV on a centre and 1 point on a share nine times in ten, but another choice of orbitals often changes a share by 10 to 60% of itself, and typically moves a centre by 0.1 eV, or by 0.3 for an early metal's d and 0.7 for a metal's p."}, "notes": ["Our DFT code projects the states on free atoms' orbitals, made orthogonal by Löwdin's method, and our own script averages over energy, so counts and shares are approximate.", "A shell's centre is the mean energy of the middle 80% of its filled states, over all its element's atoms, and its marks are the means around their 10% and 90% points. Its count includes its share of the bonds, so a formally empty shell has one too.", "In our tests against measurement (in arXiv:1505.05245 and arXiv:2007.11150), r²SCAN put the d states of Zn and Cd 1.6 to 3.2 eV too high.", "Energies are from the valence-band top, and states are counted down to −17 eV. A shell may have gaps between its marks, so its centre is a mean and needn't be a level. Weight in a distant band can pull a mark far out, and the centre too.", "The shares of the highest filled and the lowest empty state are means over any states that are degenerate with them. Those within 0.3 eV can differ, since a flatter band nearby can outweigh that state.", "The rest of the states lies in shells that aren't named, such as most elements' outer s, or in no orbital, as between the atoms. Most metals' empty p shells aren't projected on, so their neighbours' counts and shares take in part of that weight.", "The remaining notes are on the crystal's structure and ground state.", "The gap in r²SCAN+rVV10 is typically 20 to 30% too narrow, by our tests."], "values": {"filled_shells": {"K 3p": {"electrons_per_atom": 6.0, "centre_eV": -13.25, "lower_mark_eV": -13.4, "upper_mark_eV": -12.8}, "Cd 4d": {"electrons_per_atom": 10.0, "centre_eV": -7.55, "lower_mark_eV": -7.6, "upper_mark_eV": -7.4}, "Zr 4d": {"electrons_per_atom": 2.5, "centre_eV": null, "lower_mark_eV": null, "upper_mark_eV": -1.5}, "S 3p": {"electrons_per_atom": 4.8, "centre_eV": -2.11, "lower_mark_eV": -3.6, "upper_mark_eV": -0.6}}, "shares_within_0.3_eV_of_the_valence_band_top_percent": {"S 3p": 92, "Zr 4d": 3, "Cd 4d": 3, "the rest": 2}, "shares_within_0.3_eV_of_the_conduction_band_bottom_percent": {"Zr 4d": 79, "S 3p": 14, "the rest": 7}, "shares_of_the_highest_filled_state_percent": {"S 3p": 94, "Cd 4d": 4, "Zr 4d": 1, "the rest": 1}, "shares_of_the_lowest_empty_state_percent": {"Zr 4d": 82, "S 3p": 11, "the rest": 6}}, "structure": {"cell": {"a": 7.51, "c": 23.481}, "sites": [["K", "3a", 0, 0, 0], ["K", "3a", 0, 0, 0.3489], ["Cd", "3a", 0, 0, 0.5067], ["Zr", "9b", 0.1644, 0.8356, 0.831], ["S", "3a", 0, 0, 0.2231], ["S", "3a", 0, 0, 0.7688], ["S", "9b", 0.161, 0.839, 0.1041], ["S", "9b", 0.1764, 0.8236, 0.5611]], "relaxed_in": "r²SCAN+rVV10", "starting_structure": "a calculated one from the Alexandria database"}, "ground_state": {"method": "r²SCAN+rVV10", "program": "our DFT code", "energy_above_hull_meV_per_atom": 18, "magnetic_order": "none"}, "notes_on_the_results": {"notes": ["Part of Zr 4d lies far down, among the s bands, which pull its lower mark down to −10.1 eV, and can pull its centre too, which comes out at −3.37 eV, so neither is given as a value.", "The highest energy at which K 3p holds most of the states is −13.10 eV, and the next band begins 0.15 eV above that."]}, "run_times": {"this_property": ["Our DFT code, r²SCAN+rVV10 single point with density of states (14 atoms, 4×4×4 k-mesh, 9×9×9 k-mesh for the density of states): 57 s on 16 vCPUs (Intel Xeon)."]}}